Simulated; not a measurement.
{"step": "Si–H + H on an anion → bare Si + H₂, in a cell of charge +1", "site": "a dangling bond on Si, backed by three Si (a centre of the Pb family)", "place": "0.7 Å into the Si₀.₇₅Ge₀.₂₅ from interface 2, strained Si₀.₇₅Ge₀.₂₅(110) under SiO₂", "stack": "SiO₂ on strained Si₀.₇₅Ge₀.₂₅(110)", "series": ["H that takes the H off one passivated site (at H124, a dangling bond on Si, backed by three Si (a centre of the Pb family)) in a stack of SiO₂ on strained Si₀.₇₅Ge₀.₂₅(110), by that H", "the step X–H + H on an anion → bare X + H₂, in a cell of charge +1 (X is the site's own atom), at the dangling bonds in a stack of SiO₂ on strained Si₀.₇₅Ge₀.₂₅(110)"], "model": "The clean cell has 231 atoms and is 10.9 × 11.5 Å in the plane. It repeats 19 Å of Si₀.₇₅Ge₀.₂₅ and 12 Å of amorphous SiO₂, with no vacuum. In the plane the Si₀.₇₅Ge₀.₂₅ has r²SCAN's lattice constant of Si (a = 5.444 Å). The alloy has its share of Ge in each plane, at random, but its atoms that bond to the film's anions are all Si, and so are those that bear H. Its band edges are those of a 16-atom cell, which in r²SCAN lay within 0.06 eV (about 10% of the gap) of the mean of six random 64-atom ones. The film is one small, fully bonded network of about 2.3 g/cm³, which stands in for the glass. The channel's atoms with one, two and three bonds to O number 10, 1 and 0 at interface 1, and 10, 0 and 0 at interface 2. The cell has the bonds of a model of SiO₂ on Si(110). That is one of 48 networks that were annealed by switching bonds under a model of springs, with six H atoms on chosen sorts of site. The learned potential PET-MAD relaxed the lowest, and r²SCAN chose among eight for a low energy, a clean gap, a small field in the channel and a usual density. The cell was aged until 47 anneals and pushes with PET-MAD proposed nothing that r²SCAN put 0.01 eV lower. r²SCAN then relaxed its atoms and its period. A real interface has many local structures, and this is only one.", "method": "Plane-wave PAW DFT in our DFT code, with waves that fade out about a cutoff of 510 eV and end at 561, the one k-point (¼, ¼, ¼) and 0.01 eV of Gaussian smearing. A model of springs sketched routes for this step, with its possible partners and the sides from which they meet. A learned potential followed those, and proposed 4 routes. The meta-GGA r²SCAN took a single point at each one's top, and relaxed the ends of each, with all atoms free in a fixed lattice. It ran a climbing-image nudged elastic band of five inner images on 3 of them, and the one with about the lowest top is given, with a preference for the named bonds and for low ends. The screened hybrid HSE06 then relaxed that route's ends and band again. The values in the double range-separated hybrid HISS are single points on HSE06's structures. A charge's periodic images are removed by this study's own solution of Komsa and Pasquarello's model for layered dielectrics. A band edge is the bulk's in the same functional, lined up by the potential in its layer. Every functional's start, top and end were solved with a search for lower electronic states. This is one step at one site of one model, and another mechanism can be lower. The energies have no vibrations, tunnelling or temperature.", "known_errors": "Against 10 measured activation energies of H₂'s reaction with dangling bonds and of the H's loss, with zero-point terms, HSE06 was 0.35 eV off on average (16% of their size). That missed our marks, but beat predicting no change between like cases. The others' mean misses were: HISS 0.36 eV (17%), r²SCAN 0.39 eV (18%). At the Si and Ge of a channel, its barriers counted from H₂ in the gas were on average 0.33 eV too low (21%), and its energies to free an H atom 0.48 eV too high (18%). Some of the measured barriers count from H₂ dissolved in the oxide, which could move that first error by 0.1 eV (6%) either way. Those are all in Si, SiGe, SiC or SiO₂, and no other material's, passivant's or step's energy was checked. In 162 cases drawn at random, a wider search from another seed found a top over 0.1 eV lower in r²SCAN for 11, by up to 1.05 eV (65% of its barrier). In 124 cases, VASP's r²SCAN barrier on the same structures differed by 0.01 eV on average (0.9%). A site alone was relaxed once from the clean stack's structure, with no search for lower forms. ", "notes": ["In HSE06 and r²SCAN the end's H₂ is stretched, so it is bound to the site and not free.", "In HSE06 the program warned that an end may lie above its minimum, which would make the barrier from it too low."], "conventions": "The reaction energy is the end's less the start's. Each is this route's own local minimum, with the reactants or the products side by side, and their lowest form can lie well under it. Atoms keep their numbers in the clean stack, but for added ones and the site's own H, which follow those, and z runs across the layers. Each near atom is given in one periodic image, so a bond may cross the cell's edge. An IAO charge is an atom's charge in our DFT code's intrinsic atomic orbitals. This thin cell's gap is wider than the bulk's, so it can hold a carrier on atoms that it would leave in a thick layer.", "bonds_in_HSE06": {"broken": ["Si8–H232", "O219–H233"], "formed": ["H232–H233"]}, "barrier_eV": {"HSE06": 0.53, "HISS": 0.63, "r²SCAN": 0.45}, "reverse_barrier_eV": {"HSE06": 0.11, "HISS": 0.15, "r²SCAN": 0.12}, "reaction_energy_eV": {"HSE06": 0.41, "HISS": 0.47, "r²SCAN": 0.33}, "eV over the neutral dangling bond alone, H₂ in the gas and a hole at the valence edge of Si₀.₇₅Ge₀.₂₅": {"start": {"HSE06": -0.37, "HISS": -0.59, "r²SCAN": -0.02}, "top": {"HSE06": 0.15, "HISS": 0.03, "r²SCAN": 0.44}, "end": {"HSE06": 0.04, "HISS": -0.12, "r²SCAN": 0.31}}, "agreement_of_the_functionals": {"spread_of_the_barrier": "0.18 eV, or 34% of HSE06's barrier", "all_give_the_reaction_energy_one_sign": true}, "paths": {"HSE06": {"distance_along_it_angstrom": [0.0, 0.6, 0.75, 1.41, 1.89, 2.58, 3.24], "uncorrected_energy_eV": [0.0, -0.01, -0.01, 0.07, 0.55, 0.43, 0.44], "lengths_angstrom": {"Si8–H232": [1.49, 1.49, 1.49, 1.51, 1.67, 1.85, 1.86], "O219–H233": [0.98, 0.98, 0.98, 1.01, 1.46, 2.08, 2.18], "H232–H233": [1.86, 1.73, 1.69, 1.38, 0.89, 0.79, 0.79]}}, "r²SCAN": {"distance_along_it_angstrom": [0.0, 0.41, 0.84, 1.18, 1.57, 2.02, 2.42], "uncorrected_energy_eV": [0.0, 0.01, 0.03, 0.14, 0.47, 0.39, 0.36], "lengths_angstrom": {"Si8–H232": [1.49, 1.5, 1.51, 1.53, 1.68, 1.83, 1.89], "O219–H233": [0.98, 0.98, 1.0, 1.05, 1.47, 1.9, 2.17], "H232–H233": [1.96, 1.7, 1.49, 1.27, 0.88, 0.8, 0.79]}}}, "hydrogen's_vibrations_in_r²SCAN": {"moving_atoms_with_all_others_held": ["H232", "H233"], "harmonic_modes_per_cm": {"start": [305, 634, 692, 1092, 2167, 3384], "top": ["466i", 531, 803, 1019, 1482, 2334], "end": [317, 398, 463, 670, 874, 3706]}, "zero_point_energy_to_add_eV": {"barrier": {"H": -0.131, "D": -0.092}, "reverse_barrier": {"H": -0.016, "D": -0.011}, "reaction_energy": {"H": -0.114, "D": -0.081}}}, "rates": {"about": "Estimates as (kT/h) exp(−barrier/kT), with any zero-point term above, and with no entropy or tunnelling. They are for atoms that already lie as at that end, so the supply of a reactant isn't in them. A barrier under 0.15 eV has none, nor has a path with no top between its ends, or an end that is held or that lies over a dip. The isotope ratio is from the harmonic partition functions of the modes above. An error of 0.1 eV is a factor of 18 at 125 °C, and of 6 at 400 °C.", "forward at 125 °C": {"log10_per_second": {"HSE06": 7.9, "HISS": 6.6, "r²SCAN": 8.9}, "spread_in_decades": 2.3, "rate_over_that_with_D_for_every_moving_H": 3.6}, "forward at 400 °C": {"log10_per_second": {"HSE06": 10.2, "HISS": 9.4, "r²SCAN": 10.8}, "spread_in_decades": 1.4, "rate_over_that_with_D_for_every_moving_H": 2.3}}, "electrons_in_HSE06": {"gap of Si₀.₇₅Ge₀.₂₅, eV": 0.9, "start": {"iao_charges": {"H232": -0.1, "H233": 0.44, "Si8": 0.01, "O219": -0.73}}, "top": {"iao_charges": {"H232": -0.02, "H233": 0.24, "Si8": 0.12, "O219": -0.83}}, "end": {"iao_charges": {"H232": 0.11, "H233": 0.12, "Si8": 0.14, "O219": -0.9}, "localised orbitals over the valence edge of Si₀.₇₅Ge₀.₂₅": [{"eV": 1.04, "spin": "both", "filling": 0.0, "largest_shares": {"Si8": 0.17, "H233": 0.04, "Si13": 0.04, "Si19": 0.03}}]}}, "ends_in_HSE06": {"start": [{"atom": "H232", "bonds_angstrom": {"Si8": 1.489}}, {"atom": "H233", "bonds_angstrom": {"O219": 0.977}}, {"atom": "Si8", "bonds_angstrom": {"H232": 1.489, "Si4": 2.339, "Si9": 2.349, "Si19": 2.351}, "bond_angles_degrees": [105.8, 107.5, 108.7, 108.8, 109.1, 116.6]}, {"atom": "O219", "bonds_angstrom": {"H233": 0.977, "Si135": 1.719, "Si6": 1.86}, "bond_angles_degrees": [115.5, 120.1, 122.8]}], "end": [{"atom": "H232", "bonds_angstrom": {"H233": 0.791}}, {"atom": "H233", "bonds_angstrom": {"H232": 0.791}}, {"atom": "Si8", "bonds_angstrom": {"Si4": 2.345, "Si19": 2.346, "Si9": 2.355}, "bond_angles_degrees": [113.0, 113.9, 121.8]}, {"atom": "O219", "bonds_angstrom": {"Si135": 1.625, "Si6": 1.682}, "bond_angles_degrees": [126.0]}]}, "near_atoms_in_HSE06_angstrom": {"start": {"H233": [0.99, 0.06, -0.39], "H232": [-0.73, -0.62, -0.18], "O219": [1.3, 0.98, -0.26], "Si8": [-1.64, -0.63, 1.0], "Si135": [0.58, 2.27, -1.13], "O200": [1.33, -2.23, -0.18], "O196": [-0.44, 1.68, -2.21], "Si6": [2.39, 1.26, 1.22], "Si19": [-0.34, -0.62, 2.96], "Si4": [-2.85, 1.37, 0.89], "O169": [-0.33, -2.42, -2.17], "O173": [-0.16, 3.15, -0.04], "Si15": [0.99, 1.29, 3.06], "Si144": [0.58, -3.3, -1.16], "Si12": [2.39, -2.47, 1.09], "O192": [-3.1, -0.75, -1.87], "O218": [1.81, 2.94, -1.85], "O216": [-3.53, 1.52, -0.61], "Si11": [3.79, -0.6, 1.08], "Si9": [-2.88, -2.62, 0.92], "O172": [3.28, -0.45, -2.58], "Si152": [-3.66, 0.76, -2.04], "O184": [-3.74, -2.84, -0.48], "Si146": [-3.85, -2.18, -1.94], "Si5": [3.62, 3.25, 0.89]}, "top, those over 0.1 Å from the start": {"H233": [0.0, 0.0, 0.0], "H232": [-0.61, -0.62, -0.18], "O219": [1.06, 1.0, -0.11], "Si8": [-1.65, -0.59, 1.12], "O200": [1.25, -2.36, -0.12], "Si6": [2.26, 1.22, 1.13], "O173": [-0.2, 3.3, -0.09]}, "end, those over 0.1 Å from the start": {"H233": [-0.36, -0.44, -0.06], "H232": [-0.96, -0.75, -0.48], "O219": [1.2, 1.07, -0.16], "Si8": [-1.77, -0.63, 1.2], "O200": [1.24, -2.34, -0.11], "Si6": [2.29, 1.26, 1.11], "O173": [-0.2, 3.28, -0.1]}}, "other_routes_in_r²SCAN": ["Its top lies 0.02 eV over the given one's.", "Its top lies 0.15 eV over the given one's."], "run_times": ["r²SCAN relaxation in our DFT code (231 atoms): 51 s on 16 vCPUs (AMD EPYC).", "r²SCAN single point with a search for lower states in our DFT code, 5 runs (230 to 232 atoms): 129 to 201 s each on 16 vCPUs (AMD EPYC, Intel Xeon).", "sketches of the reaction's routes from a model of springs: 3 s on 2 vCPUs (Intel Xeon).", "searches for saddles and their ends with a learned potential, and not DFT (232 atoms): 19 s on one shared H100.", "r²SCAN single point in our DFT code, 4 runs (232 atoms): 41 to 64 s each on 16 vCPUs (AMD EPYC, Intel Xeon 6975P-C).", "r²SCAN relaxation of a reaction's end in our DFT code, 9 runs (230 to 232 atoms): 76 to 252 s each on 16 vCPUs (AMD EPYC, AMD EPYC 9755, Intel Xeon, Intel Xeon 6975P-C).", "r²SCAN elastic band in our DFT code, 3 runs (232 atoms): 763 to 1,804 s each on 16 vCPUs (Intel Xeon).", "HSE06 relaxation in our DFT code (231 atoms): 279 s on 16 vCPUs (AMD EPYC).", "HSE06 single point with a search for lower states in our DFT code, 2 runs (230 to 231 atoms): 30 to 31 s each on one H200.", "HSE06 relaxation of a reaction's end in our DFT code, 2 runs (232 atoms): 315 to 400 s each on 16 vCPUs (AMD EPYC, Intel Xeon).", "HSE06 elastic band in our DFT code (232 atoms): 2,728 s on 32 vCPUs (AMD EPYC 9755).", "HSE06 single point with a search for lower states in our DFT code, 3 runs (232 atoms): 33 s each on one H100.", "HSE06 relaxation of a reaction's end in our DFT code (230 atoms): 19 s on one H200.", "HISS single point with a search for lower states in our DFT code, 3 runs (232 atoms): 48 s each on one H100.", "HISS single point with a search for lower states in our DFT code, 2 runs (230 to 231 atoms): 48 to 55 s each on one H200.", "r²SCAN displacements of hydrogen in our DFT code, 3 runs (232 atoms): 370 to 694 s each on 16 vCPUs (Intel Xeon)."]}